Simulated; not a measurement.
{"formula": "Cr6MnFe", "space_group": "P4/mmm", "property": "Bader charges", "method": {"name": "r²SCAN, with Bader's analysis of the density", "program": "our DFT code", "known_error": "In our tests on over 100 crystals, our DFT code's and VASP's mean charges of an element differed by 0.01 e in the median, and by about 0.3 e at most, in perchlorates, where our DFT code's match a calculation with all the electrons."}, "notes": ["Sites are numbered by element in the order of the structure's list, and are given only where an element's atoms differ by 0.05 e or more.", "A Bader charge is not an oxidation state: in a salt it's usually smaller, and in an alloy it also counts how the atoms share the space.", "Our own script averages the atoms' charges, and gives any maximum of the density on a bond between two like atoms of a non-metal or metalloid to those atoms.", "Electrons between the atoms, as in an electride, count as an atom's unless the density has a maximum there.", "The remaining notes are on the crystal's structure and ground state.", "r²SCAN puts the magnetic metals Cr, Fe and Co too low in energy beside many of their compounds, so one that has been made can seem unstable, most of all where that element is among its competing phases.", "r²SCAN can give a metal moments that are too large, or that the real one lacks, and can choose the wrong order.", "r²SCAN's large moments on Cr made several metals' volumes over 5% too large in our tests."], "structure": {"cell": {"a": 4.168, "c": 5.893}, "sites": [["Cr", "1a", 0, 0, 0], ["Cr", "1d", 0.5, 0.5, 0.5], ["Cr", "4i", 0, 0.5, 0.247], ["Mn", "1b", 0, 0, 0.5], ["Fe", "1c", 0.5, 0.5, 0]], "relaxed_in": "r²SCAN", "starting_structure": "a calculated one from the Open Quantum Materials Database"}, "values": {"mean_charges_e": {"Cr": 0.12, "Mn": -0.11, "Fe": -0.61}, "charges_of_unlike_sites_e": {"Cr1": 0.05, "Cr2": 0.03, "Cr3": 0.16}, "mean_basin_volumes_Å3": {"Cr": 12.5, "Mn": 13.1, "Fe": 14.1}}, "ground_state": {"method": "r²SCAN", "program": "our DFT code", "energy_above_hull_meV_per_atom": 124, "magnetic_order": "ferrimagnetic"}, "run_times": {"this_property": ["Our DFT code, r²SCAN single point with Bader charges (8 atoms, 864 k-points, spin-polarised): 99 s on 4 vCPUs (AMD EPYC)."]}}